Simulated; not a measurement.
{"formula": "K2EuSiSe5", "space_group": "P2_1/c", "property": "the gap and the moments in a hybrid functional", "method": {"name": "a hybrid functional, starting from the crystal as relaxed in r²SCAN+rVV10", "program": "our DFT code", "settings": {"hybrid": "B3LYP"}, "run_in": "B3LYP", "as_run": ["Our DFT code calculated the crystal as relaxed in r²SCAN+rVV10, with no atom moved and in its magnetic order, in B3LYP, which has 20% exact exchange at every range, with parameters fitted to molecules."], "in_general": "Bands and any moments are made self-consistent in the hybrid from the ground state's magnetic order, with atoms held and without spin–orbit coupling. The less a crystal screens, the more exact exchange it needs. In our tests against 125 nonmagnetic solids' measured gaps, HSE06 was mostly nearer where PBE0 gave under 5 eV, which averaged 0.5 too wide. PBE0 was nearer above. Beyond 6.5 eV both fell short. Our DFT code gives the levels and the moments, and our own scripts find the band edges among them.", "caveats": ["With divalent europium a hybrid's gap can depend on the code. In HSE06, on the same structures of 18 such crystals, VASP's gap was 6 to about 75% narrower than that of our DFT code, with a median of 13%. The difference was mostly about 0.2 eV, so it matters most in narrow gaps. Our DFT code is probably nearer to HSE06's own result, since its all-electron and PAW gaps agreed within 3% in three such crystals, though no independent code has confirmed that."]}, "notes": ["Our DFT code calculated the crystal as relaxed in r²SCAN+rVV10, with no atom moved and in its magnetic order, in B3LYP, which has 20% exact exchange at every range, with parameters fitted to molecules."], "values": {"band_gap_by_B3LYP_in_eV": 2.11}, "structure": {"cell": {"a": 11.621, "b": 9.776, "c": 8.822, "beta": 91.28}, "sites": [["K", "4e", 0.0535, 0.1985, 0.0364], ["K", "4e", 0.196, 0.5555, 0.8681], ["Eu", "4e", 0.4855, 0.2308, 0.1004], ["Si", "4e", 0.2525, 0.02, 0.792], ["Se", "4e", 0.0739, 0.5141, 0.1941], ["Se", "4e", 0.2466, 0.6293, 0.496], ["Se", "4e", 0.2868, 0.2406, 0.8531], ["Se", "4e", 0.3997, 0.5393, 0.1376], ["Se", "4e", 0.4151, 0.5629, 0.6652]], "relaxed_in": "r²SCAN+rVV10", "starting_structure": "a measured one from the Crystallography Open Database"}, "notes_on_the_results": {"notes": ["Band gap (B3LYP): 2.11 eV, indirect, from the zone-boundary point k = (0, 0.5, 0) to a point near k = (0.3, 0, 0.25). Both edges belong to the majority spin. The least direct gap within one spin is 2.12 eV, at a point near k = (0.3, 0, 0.25). r²SCAN+rVV10's own gap is 0.43 eV, and direct. Here k is in the reciprocal axes of the conventional cell. With divalent europium this gap depends on the code: VASP's is usually narrower than our DFT code's.", "Moments in B3LYP: Eu 6.90 (6.83 before) μB, with a net moment of 7.00 μB per formula unit."]}, "run_times": {"this_calculation": ["Our DFT code, B3LYP single point (36 atoms, 4 k-points, spin-polarised): 49 s on 32 vCPUs (AMD EPYC).", "Our DFT code, B3LYP single point with band energies (36 atoms, 4 k-points, bands at 7 k-points, spin-polarised): 2.2 min on 32 vCPUs (AMD EPYC).", "Together these used 95 vCPU-minutes."]}}